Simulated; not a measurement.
{"formula": "Rb3La2PaSe6", "space_group": "C2/m", "property": "Bader charges", "method": {"name": "r²SCAN+rVV10, with Bader's analysis of the density", "program": "our DFT code", "known_error": "In our tests on over 100 crystals, our DFT code's and VASP's mean charges of an element differed by 0.01 e in the median, and by about 0.3 e at most, in perchlorates, where our DFT code's match a calculation with all the electrons."}, "notes": ["A Bader charge is not an oxidation state: in a salt it's usually smaller, and in an alloy it also counts how the atoms share the space.", "Our own script averages the atoms' charges, and gives any maximum of the density on a bond between two like atoms of a non-metal or metalloid to those atoms.", "Electrons between the atoms, as in an electride, count as an atom's unless the density has a maximum there.", "The values leave out spin–orbit coupling.", "The remaining notes are on the crystal's structure and ground state.", "Few compounds of Pa have been made, so a missing competing phase is likelier than usual.", "A partly filled 5f shell has several states in r²SCAN, and a calculation can end in one that is up to 0.1 eV per atom above the lowest, with another gap and another ranking of the magnetic orders.", "r²SCAN puts the filled 5f levels of protactinium too high and the empty ones too low, which can close a gap.", "r²SCAN+rVV10 can give a metal moments that are too large, or that the real one lacks, and can choose the wrong order."], "caution": "The crystal's structure or ground state is in some doubt; see the notes after the results.", "structure": {"cell": {"a": 7.578, "b": 13.139, "c": 8.296, "beta": 107.74}, "sites": [["Rb", "2a", 0, 0, 0], ["Rb", "4g", 0, 0.3305, 0], ["La", "4h", 0, 0.1651, 0.5], ["Pa", "2d", 0, 0.5, 0.5], ["Se", "4i", 0.2466, 0, 0.7068], ["Se", "8j", 0.2293, 0.3377, 0.7045]], "relaxed_in": "r²SCAN+rVV10", "starting_structure": "a calculated one from the Alexandria database"}, "values": {"mean_charges_e": {"Rb": 0.78, "La": 1.8, "Pa": 2.01, "Se": -1.33}, "mean_basin_volumes_Å3": {"Rb": 28.8, "La": 22.9, "Pa": 22.9, "Se": 39.7}}, "ground_state": {"method": "r²SCAN+rVV10", "program": "our DFT code", "energy_above_hull_meV_per_atom": 24, "magnetic_order": "antiferromagnetic"}, "notes_on_the_results": {"notes": ["The remaining notes are on the crystal's structure and ground state.", "The ground state's moments on protactinium are the spins alone, without the orbital moments that spin–orbit coupling brings. The real moments on protactinium, and their order, may be quite different, or they may vanish."]}, "run_times": {"this_property": ["Our DFT code, r²SCAN+rVV10 single point with Bader charges (24 atoms, 144 k-points, spin-polarised): 6.6 min on 16 vCPUs (Intel Xeon)."]}}